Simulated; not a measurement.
{"formula": "C6H8O6U", "space_group": "P-1", "property": "orbital make-up of the electronic states", "method": {"name": "r²SCAN+rVV10, with Löwdin's projections of the states", "program": "our DFT code", "known_error": "In our tests on 61 crystals, our DFT code and VASP agreed within 0.05 eV on a centre and 1 point on a share nine times in ten, but another choice of orbitals often changes a share by 10 to 60% of itself, and typically moves a centre by 0.1 eV, or by 0.3 for an early metal's d and 0.7 for a metal's p."}, "notes": ["Our DFT code projects the states on free atoms' orbitals, made orthogonal by Löwdin's method, and our own script averages over energy, so counts and shares are approximate.", "A shell's centre is the mean energy of the middle 80% of its filled states, over all its element's atoms, and its marks are the means around their 10% and 90% points. Its count includes its share of the bonds, so a formally empty shell has one too.", "What a shell has below the lowest energy that is counted, as in the 2s bands of N, O and F, is left out, so its count can be short.", "Energies are from the valence-band top, and states are counted down to −12 eV. A shell may have gaps between its marks, so its centre is a mean and needn't be a level. Weight in a distant band can pull a mark far out, and the centre too.", "In reality the 5f states of U are much changed by spin–orbit coupling and by correlation, which are left out, so their figures are only a rough guide.", "The shares of the highest filled and the lowest empty state are means over any states that are degenerate with them. Those within 0.3 eV can differ, since a flatter band nearby can outweigh that state.", "The rest of the states lies in shells that aren't named, such as most elements' outer s, or in no orbital, as between the atoms. Most metals' empty p shells aren't projected on, so their neighbours' counts and shares take in part of that weight.", "The d shell of U is wide enough to take in part of the neighbours' states, so its weight in the filled states can be too high.", "The remaining notes are on the crystal's structure and ground state.", "The gap in r²SCAN+rVV10 is typically 20 to 30% too narrow, by our tests.", "With spin–orbit coupling a gap in r²SCAN+rVV10 is usually too narrow, so it needn't be nearer the real one than the gap without."], "structure": {"cell": {"a": 5.401, "b": 8.848, "c": 9.219, "alpha": 86.93, "beta": 80.75, "gamma": 79.88}, "sites": [["U", "2i", 0.0612, 0.013, 0.2691], ["H", "2i", 0.0354, 0.4939, 0.8326], ["H", "2i", 0.1089, 0.4169, 0.5998], ["H", "2i", 0.2143, 0.5866, 0.9313], ["H", "2i", 0.3402, 0.532, 0.3752], ["H", "2i", 0.3705, 0.334, 0.0549], ["H", "2i", 0.3764, 0.2797, 0.6169], ["H", "2i", 0.4569, 0.3327, 0.8617], ["H", "2i", 0.3983, 0.6162, 0.6225], ["C", "2i", 0.1101, 0.4903, 0.9363], ["C", "2i", 0.1759, 0.2011, 0.9425], ["C", "2i", 0.1862, 0.2422, 0.4462], ["C", "2i", 0.2956, 0.341, 0.9513], ["C", "2i", 0.2777, 0.35, 0.5358], ["C", "2i", 0.4468, 0.4538, 0.4486], ["O", "2i", 0.0491, 0.1936, 0.8399], ["O", "2i", 0.0926, 0.127, 0.5109], ["O", "2i", 0.206, 0.094, 0.0379], ["O", "2i", 0.197, 0.2572, 0.3099], ["O", "2i", 0.2436, 0.8757, 0.7356], ["O", "2i", 0.366, 0.9016, 0.2779]], "relaxed_in": "r²SCAN+rVV10", "starting_structure": "a measured one from the Crystallography Open Database"}, "values": {"filled_shells": {"U 6d": {"electrons_per_atom": 1.7, "centre_eV": -3.15, "lower_mark_eV": -6.5, "upper_mark_eV": -1.3}, "U 5f": {"electrons_per_atom": 2.6, "centre_eV": -1.25, "lower_mark_eV": -3.7, "upper_mark_eV": -0.1}, "H 1s": {"electrons_per_atom": 0.7, "centre_eV": -3.61, "lower_mark_eV": -8.6, "upper_mark_eV": -0.9}, "C 2p": {"electrons_per_atom": 2.7, "centre_eV": -3.73, "lower_mark_eV": -7.4, "upper_mark_eV": -1.0}, "O 2p": {"electrons_per_atom": 4.5, "centre_eV": -2.42, "lower_mark_eV": -6.2, "upper_mark_eV": -0.3}}, "shares_within_0.3_eV_of_the_valence_band_top_percent": {"O 2p": 66, "U 5f": 15, "C 2p": 10, "H 1s": 2, "U 6d": 1, "the rest": 5}, "shares_within_0.3_eV_of_the_conduction_band_bottom_percent": {"U 5f": 95, "O 2p": 3, "C 2p": 1, "the rest": 1}, "shares_of_the_highest_filled_state_percent": {"O 2p": 68, "U 5f": 21, "C 2p": 4, "H 1s": 1, "the rest": 6}, "shares_of_the_lowest_empty_state_percent": {"U 5f": 99}}, "ground_state": {"method": "r²SCAN+rVV10", "program": "our DFT code", "energy_above_hull_meV_per_atom": 131, "magnetic_order": "none"}, "run_times": {"this_property": ["Our DFT code, r²SCAN+rVV10 single point with density of states (42 atoms, 45 k-points, 462-point k-mesh for the density of states): 99 s on 16 vCPUs (AMD EPYC)."]}}